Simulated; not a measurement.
{"formula": "C16H16N2", "space_group": "P2_1/c", "property": "relaxed structure and formation energy", "method": {"name": "r²SCAN+rVV10", "program": "dft", "known_error": "On molecular and organic crystals with hydrogen in our tests, none with a Hubbard U, it put 14 formation energies 0.1 eV per atom below their measured enthalpies, and made volumes 5% too small, on average. Its competing phases and elements may have used any of our builds. Put on one zero, their energies agreed within 0.13 meV per atom in nine of ten, but about one magnetic run in fifty ended in another state."}, "notes": ["The hull is built from a list of measured and predicted phases of these elements, in the same method. Most of those were relaxed by a learned potential and then loosely by DFT, which in a few left the potential's cell as it was.", "The formation energy leaves out zero-point energy, which matters with so much hydrogen.", "The cohesive energy is relative to free atoms, and not to free molecules.", "An organic compound can lie far above the hull and still keep, since its bonds change only over high barriers.", "The groups are judged by their atoms' distances, and leave out bonds to metals.", "A label such as C1 counts that element's sites, in the structure's order.", "The formation energy is relative to graphite, H₂ molecules and N₂ molecules.", "Our list of phases has no other structure of this formula, so none was compared.", "In a crystal of molecules, the gap in r²SCAN+rVV10 was typically 35 to 45% narrower than by G₀W₀ in our tests."], "values": {"formation_energy_eV_per_atom": 0.008, "energy_above_hull_meV_per_atom": 189, "cohesive_energy_eV_per_atom": 5.0, "band_gap_eV": 2.45, "gap_is_direct": true, "least_direct_gap_eV": 2.45, "density_g_per_cm3": 1.24, "volume_Å3_per_atom": 9.31, "magnetic_order": "none", "covalent_groups_of_non_metals_per_formula_unit": {"C16H16N2": 1}, "dimensions_of_bonding": 0, "is_polar": false, "nearest_neighbours_Å": {"C–H": 1.08, "C–N": 1.29, "C–C": 1.38}, "neighbours": {"C1, C4, C5 and C8": "1 H at 1.08 to 1.09 Å and 2 C at 1.38 to 1.40 Å (C–C–C 119 to 121°)", "C2 and C3": "3 C at 1.40 to 1.50 Å", "C6": "3 H at 1.09 Å and 1 C at 1.50 Å", "C7": "1 H at 1.09 Å, 1 N at 1.29 Å and 1 C at 1.45 Å (N–C–C 121°)", "H1, H2, H3, H4, H5, H6, H7 and H8": "1 C at 1.08 to 1.09 Å", "N": "1 C at 1.29 Å and 1 N at 1.38 Å (C–N–N 113°)"}, "lowest_mixture_of_other_formulas": [{"formula": "C", "share_of_atoms": 0.397}, {"formula": "CH4", "space_group": "I-43m", "share_of_atoms": 0.368, "formation_energy_eV_per_atom": -0.258, "structure_is_from": "the Materials Project"}, {"formula": "NH3", "space_group": "P2_13", "share_of_atoms": 0.235, "formation_energy_eV_per_atom": -0.365, "structure_is_from": "the Materials Project"}], "energy_above_that_mixture_meV_per_atom": 189}, "structure": {"cell": {"a": 5.913, "b": 12.992, "c": 8.467, "beta": 103.34}, "sites": [["C", "4e", 0.0541, 0.2406, 0.5005], ["C", "4e", 0.0794, 0.0812, 0.3554], ["C", "4e", 0.1561, 0.5931, 0.2254], ["C", "4e", 0.1809, 0.1565, 0.4669], ["C", "4e", 0.1793, 0.7514, 0.0782], ["C", "4e", 0.2203, 0.5082, 0.8203], ["C", "4e", 0.2675, 0.5184, 0.3458], ["C", "4e", 0.2821, 0.6784, 0.191], ["H", "4e", 0.1371, 0.2024, 0.0886], ["H", "4e", 0.166, 0.5803, 0.8673], ["H", "4e", 0.2039, 0.5184, 0.6902], ["H", "4e", 0.1876, 0.0571, 0.8506], ["H", "4e", 0.281, 0.6846, 0.5506], ["H", "4e", 0.3632, 0.1494, 0.5275], ["H", "4e", 0.4038, 0.0039, 0.3753], ["H", "4e", 0.4632, 0.6853, 0.2537], ["N", "4e", 0.4594, 0.5402, 0.4481]], "relaxed_in": "r²SCAN+rVV10", "before_relaxation": {"source": "a measured one from the Crystallography Open Database", "space_group": "P2_1/c", "cell": {"a": 6.158, "b": 13.248, "c": 8.816, "beta": 105.4}, "sites": [["C", "4e", 0.0435, 0.2368, 0.4932], ["C", "4e", 0.0665, 0.0824, 0.3512], ["C", "4e", 0.1608, 0.5942, 0.23], ["C", "4e", 0.1648, 0.1559, 0.4615], ["C", "4e", 0.1802, 0.7477, 0.0859], ["C", "4e", 0.2057, 0.505, 0.8209], ["C", "4e", 0.2733, 0.5206, 0.3496], ["C", "4e", 0.2814, 0.6772, 0.1969], ["H", "4e", 0.1129, 0.2158, 0.0682], ["H", "4e", 0.1477, 0.5668, 0.8517], ["H", "4e", 0.1986, 0.5078, 0.7108], ["H", "4e", 0.2065, 0.0419, 0.8534], ["H", "4e", 0.2623, 0.6977, 0.5644], ["H", "4e", 0.3162, 0.1501, 0.5151], ["H", "4e", 0.3593, 0.0037, 0.3807], ["H", "4e", 0.4322, 0.6849, 0.2508], ["N", "4e", 0.4604, 0.5406, 0.4481]]}}, "measured": ["Measured at 295 K: a = 6.158 Å, b = 13.248 Å, c = 8.816 Å and β = 105.40° (Shan et al., Acta Crystallographica E, 2008; COD 2219013). The relaxed volume is 8.7% smaller. In the measured cell, the relaxed fractional coordinates put every atom but H within 0.11 Å of its measured place, and every H within 0.29 Å. A measured place of H is often rough, above all where it was found with X-rays, which hardly see H and put it too near the atom that it is bonded to."], "notes_on_the_results": {"notes": ["DFT reaches this structure both by itself and after a learned potential has taken the relaxation's first steps. No distortion of lower symmetry was looked for, except any that an order of spins or orbitals brings, so the crystal may be unstable against one.", "Its volume ends 9% smaller than in the measured structure from which it began. The calculation leaves out thermal and zero-point expansion.", "The strongest bonds, judged by their lengths, form separate C₁₆H₁₆N₂ groups, and the shortest contact between those is H–H at 2.16 Å. Between atoms other than H it is C–N at 3.34 Å.", "No moments survive from a start with parallel spins.", "The band gap is direct, at the zone-boundary point k = (0.5, 0, 0). Here k is in the reciprocal axes of the conventional cell."]}, "run_times": {"relaxation_and_ground_state": ["The learned potential PET-MAD, first guess at the structure, which DFT may not use (68 atoms): 43 s on 4 vCPUs (AMD EPYC).", "r²SCAN+rVV10 single point, 2 runs (68 atoms, 12 k-points, spin-polarised): 15 to 27 s each on 16 vCPUs (Intel Xeon).", "r²SCAN+rVV10 relaxation, 4 runs (68 atoms): from 20 s (12 k-points, 9 steps) to 42 s (12 k-points, 14 steps) on 16 vCPUs (Intel Xeon), summing to 1.9 min.", "r²SCAN+rVV10 single point with band energies, 3 runs (68 atoms, 20 k-points): from 11 s (bands at 23 k-points) to 28 s (bands at 57 k-points) on 16 vCPUs (Intel Xeon), summing to 53 s.", "Together these used 58 vCPU-minutes."]}}